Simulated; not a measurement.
{"formula": "GeI2", "space_group": "P6_3mc", "property": "second-order optical susceptibility", "method": {"name": "r²SCAN perturbation theory to third order, for the electrons at low frequency with the ions held, on the structure from r²SCAN+rVV10", "program": "Our DFT code, with our own scripts for the figures over directions", "known_error": "In our tests on 17 crystals with gaps over 1.5 eV in r²SCAN, a main entry was typically 15% from the one measured with infrared light and at worst 3 times it, in NaNO₂, and small entries were far rougher."}, "notes": ["The response has local fields but no excitons, and keeps r²SCAN's own gap, which is about 2.2 eV on its k-mesh, though a mesh can miss the band edges.", "d is half of χ⁽²⁾, in Voigt's notation with x along a and z along c. Symmetry, and Kleinman's at low frequency, gives the entries that aren't listed, and all change sign in the inverted crystal.", "A powder's d is Kurtz and Perry's root mean square over orientations, which ignores phase matching. The largest d is a size, without its sign.", "Miller's ratio is the powder's d over the cube of the mean linear susceptibility.", "The values leave out spin–orbit coupling.", "The remaining notes are on the crystal's structure and ground state.", "The gap of a halide in r²SCAN+rVV10 is typically 25 to 35% too narrow, by our tests.", "With spin–orbit coupling a gap in r²SCAN+rVV10 is usually too narrow, so it needn't be nearer the real one than the gap without."], "structure": {"cell": {"a": 4.22, "c": 13.831}, "sites": [["Ge", "2b", "1/3", "2/3", 0], ["I", "2a", 0, 0, 0.1265], ["I", "2b", "1/3", "2/3", 0.3735]], "relaxed_in": "r²SCAN+rVV10", "starting_structure": "a calculated one from the Materials Cloud three-dimensional crystals database, as copied in the data set Massive Atomic Diversity"}, "values": {"powder_d_pm_per_V": 3.27, "largest_d_with_pump_and_harmonic_polarised_alike_pm_per_V": 4.81, "light_polarised_for_that_d": "along c", "d_pm_per_V": {"d33": -4.81, "d31": -2.05}, "refractive_indices_for_light_polarised": {"across c": 2.874, "along c": 2.292}, "miller_ratio_pm_per_V": 0.013}, "ground_state": {"method": "r²SCAN+rVV10", "program": "our DFT code", "energy_above_hull_meV_per_atom": 0, "magnetic_order": "none"}, "repeats": [{"of": "the static χ⁽²⁾", "report": ["Static χ⁽²⁾: ABINIT reaches it only in the LDA, so both programs were run in that, on the same structure. ABINIT, with norm-conserving potentials, gives a powder's d of 4.30 pm/V, and our DFT code 4.28. With their difference added, in proportion, to the tensor in r²SCAN, the powder's d is 3.29 pm/V, and the largest with pump and harmonic polarised alike 4.86.", "The repeat adds ABINIT's difference from our DFT code, which is known only in the LDA. So it tests neither our DFT code's nonlinear response in any other functional, nor our own scripts, which work out the figures for both codes."], "run_times": {"this_calculation": ["Our DFT code, LDA DFPT Raman tensors and χ⁽²⁾ with their ground state (6 atoms, 72 k-points, 300-point k-mesh for the density and further k-points of its own for the field's response): 1.9 min on 16 vCPUs (Intel Xeon)."]}}], "run_times": {"this_property": ["Our DFT code, r²SCAN DFPT Raman tensors and χ⁽²⁾ with their ground state (6 atoms, 72 k-points, 243-point k-mesh for the density and further k-points of its own for the field's response): 2.0 min on 16 vCPUs (Intel Xeon)."]}}